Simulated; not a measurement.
{"formula": "InAl3P4", "space_group": "P-43m", "property": "a dopant's or impurity's charge states, levels and formation energy", "of": {"defect": "Ir on In's site"}, "series": ["Guests on In's site in InAl3P4 (P-43m)", "Ir on In's site in different crystals"], "results": {"r²SCAN": {"method": {"name": "r²SCAN supercell at one k-point, searched from several starting structures in PBEsol, corrected for its size, and set against HSE06's band edges, with the energies of the states that are stable or nearly so from a larger supercell of 96 atoms", "program": "VASP 6.6.1 for the supercells and the alignment of the band edges, and our DFT code for the host's permittivities, gap in HSE06 and competing phases, with our own scripts for the search, the relaxations and the size correction", "known_error": "As it's run here, against 33 measured levels of 4d and 5d metals on a site (21 in Si or Ge), this method was 0.18 eV off on average, or 14% of the gap (35% at worst), and mostly too high, where guessing mid-gap is 26% off. Any that it didn't find in the gap (5) count as at its edge. That passed our mark. The tests of the method as it's run here weren't blind: the calculation, and our rules for which values count, were refined after results on those cases had been seen, though nothing was fitted to them. Formation energies were checked only for 8 interstitial 3d metals in Si, and were 0.43 eV (16%) from measured ones on average, and mostly too low.", "formation_energies": "They are VASP's, all lowered by 0.01 eV, which is our DFT code's difference from it on single points at a charge of 0, each with its own elements. That is because VASP's PAW files here are lighter."}, "values": {"host_band_gap_in_HSE06_eV": 2.4, "stable_charges": [2, 1, 0, -1], "transition_levels": [{"charges": "+2/+1", "above_valence_band_eV": 0.44, "below_conduction_band_eV": 1.96}, {"charges": "+1/0", "above_valence_band_eV": 1.06, "below_conduction_band_eV": 1.34}, {"charges": "0/-1", "above_valence_band_eV": 1.48, "below_conduction_band_eV": 0.92}], "formation_energy_with_fermi_level_at_valence_band_top_eV": {"+2": 1.63, "+1": 2.07, "0": 3.13, "-1": 4.61, "-2": 7.04, "-3": 10.06}, "formation_energy_with_fermi_level_in_mid_gap_eV": 3.13, "growth_for_these_energies": {"favours_the_defect": "most", "chemical_potentials_from_elements_at_0_K_eV": {"Ir": -1.21, "In": -0.12}, "in_equilibrium_with": ["the phases into which the crystal would decompose, in its place", "solid InP from the Materials Project", "solid AlP from the Materials Project", "solid IrP₂ from the Materials Project", "solid IrAl from the Materials Project"]}, "unpaired_electrons": {"+2": 0, "+1": 1, "0": null, "-1": null}, "capture_of_a_carrier": {"charge_before": 1, "captures": "electron", "zero_phonon_line_eV": 1.34, "relaxation_energy_eV": 0.22, "mean_phonon_energy_meV": 38, "huang_rhys_factor": 5.8, "classical_barrier_to_nonradiative_capture_eV": 1.44, "emission_peak_if_radiative_eV": 1.12, "emission_width_at_300_K_eV": 0.27}}, "bader_charges": {"method": "Bader's partition of r²SCAN's density in our DFT code, on VASP's structures and spins, in units of e. They are usually much smaller than formal charges.", "by_the_cell's_charge": {"+2": {"guest": -0.13, "atom_that_it_replaces": 0.95, "nearest_neighbours": [{"element": "P", "count": 4, "mean_charge": -1.29, "in_the_perfect_crystal": -1.89}]}, "+1": {"guest": -0.12, "atom_that_it_replaces": 0.95, "nearest_neighbours": [{"element": "P", "count": 4, "mean_charge": -1.44, "in_the_perfect_crystal": -1.89}]}, "0": {"guest": -0.13, "atom_that_it_replaces": 0.95, "nearest_neighbours": [{"element": "P", "count": 4, "mean_charge": -1.59, "in_the_perfect_crystal": -1.89}]}, "−1": {"guest": -0.17, "atom_that_it_replaces": 0.95, "nearest_neighbours": [{"element": "P", "count": 4, "mean_charge": -1.72, "in_the_perfect_crystal": -1.89}]}}}, "second_code": {"method": "Our DFT code repeated the stable states in r²SCAN as single points on VASP's structures and spins, with its own PAW files and its own energies of the elements. It then searched each for a lower electronic state, with the spin free and the atoms held. The structures, the band edges, any change in a larger supercell and any hydrogen-like estimate are taken from the first calculation, so those aren't checked.", "levels_above_valence_band": {"(+2/+1)": {"VASP_eV": 0.44, "dft_eV": 0.46, "difference_as_percent_of_the_gap": 0.7}, "(+1/0)": {"VASP_eV": 1.06, "dft_eV": 1.07, "difference_as_percent_of_the_gap": 0.3}, "(0/−1)": {"VASP_eV": 1.48, "dft_eV": 1.48, "difference_as_percent_of_the_gap": 0.1}}, "formation_energy_from_the_elements_in_mid_gap": {"VASP_eV": 2.05, "dft_eV": 2.04, "difference_as_percent": -0.4}, "search_by_charge": {"+2": "It found no state more than 0.05 eV lower.", "+1": "It found no state more than 0.05 eV lower.", "0": "It found no state more than 0.05 eV lower.", "−1": "It found no state more than 0.05 eV lower."}}, "g0w0": {"method": "Our DFT code ran G₀W₀ from r²SCAN, without spin–orbit coupling, on the host's own cell, with a k-mesh of 3×3×3, and on the defect's closed shells, with the supercell's 48 sites and one k-point. A closed shell's quasiparticle gives the level with the atoms held, and our own code corrects that for the cell's size, taking its charge as a point. VASP's energy of the relaxation that follows is added where an electron leaves, and subtracted where one arrives. A level that takes several electrons at once is the mean of its steps. These levels weren't converged in the cell's size or checked against measurements, and a d or f level can depend strongly on the functional from which G₀W₀ starts.", "host's_gap_eV": 2.68, "levels": {"(+2/+1)": {"r²SCAN's_level_as_percent_of_HSE06's_gap": 18, "G₀W₀'s_level_above_its_valence_band_eV": 0.46, "as_percent_of_its_gap": 17, "steps": [{"from_charge": 2, "to_charge": 1, "G₀W₀'s_level_with_the_atoms_held_eV": 0.62, "r²SCAN's_relaxation_energy_eV": 0.23, "change_in_a_larger_supercell_eV": 0.07}]}}}}, "HSE06": {"method": {"name": "HSE06 supercell at one k-point, with the atoms relaxed from where r²SCAN left them after a search in PBEsol, and corrected for its size, with r²SCAN's changes of energy in a larger supercell of 96 atoms", "program": "Our DFT code, after the semilocal runs in VASP 6.6.1, with our own scripts for the search, the relaxations and the size correction", "known_error": "As it's run here, against 33 measured levels of 4d and 5d metals on a site (21 in Si or Ge), this method was 0.12 eV off on average, or 10% of the gap (32% at worst), and mostly too high, where guessing mid-gap is 26% off. Any that it didn't find in the gap (6) count as at its edge. That passed our mark. The tests of the method as it's run here weren't blind: the calculation, and our rules for which values count, were refined after results on those cases had been seen, though nothing was fitted to them."}, "values": {"host_band_gap_eV": 2.4, "stable_charges": [2, 1, 0, -1, -2], "transition_levels": [{"charges": "+2/+1", "above_valence_band_eV": 0.31, "below_conduction_band_eV": 2.09}, {"charges": "+1/0", "above_valence_band_eV": 0.95, "below_conduction_band_eV": 1.45}, {"charges": "0/-1", "above_valence_band_eV": 1.4, "below_conduction_band_eV": 1.01}, {"charges": "-1/-2", "above_valence_band_eV": 2.39, "below_conduction_band_eV": 0.01}], "capture_of_a_carrier": {"charge_before": -1, "captures": "hole", "zero_phonon_line_eV": 1.4, "relaxation_energy_eV": 0.24, "mean_phonon_energy_meV": 37, "huang_rhys_factor": 6.5, "classical_barrier_to_nonradiative_capture_eV": 1.36, "emission_peak_if_radiative_eV": 1.15, "emission_width_at_300_K_eV": 0.29}}}, "DD-RSH-CAM": {"method": {"name": "DD-RSH-CAM supercell at one k-point, with the atoms relaxed from where r²SCAN left them after a search in PBEsol, and corrected for its size, with r²SCAN's changes of energy in a larger supercell of 96 atoms", "program": "Our DFT code, after the semilocal runs in VASP 6.6.1, with our own scripts for the search, the relaxations and the size correction", "known_error": "As it's run here, against 31 measured levels of 4d and 5d metals on a site (21 in Si or Ge), this method was 0.17 eV off on average, or 13% of the gap (32% at worst), and mostly too high, where guessing mid-gap is 25% off. Any that it didn't find in the gap (6) count as at its edge. That passed our mark. It gave no value for 2 more. The tests of the method as it's run here weren't blind: the calculation, and our rules for which values count, were refined after results on those cases had been seen, though nothing was fitted to them."}, "values": {"host_band_gap_eV": 2.55, "stable_charges": [2, 1, 0, -1, -2], "transition_levels": [{"charges": "+2/+1", "above_valence_band_eV": 0.41, "below_conduction_band_eV": 2.14}, {"charges": "+1/0", "above_valence_band_eV": 1.03, "below_conduction_band_eV": 1.52}, {"charges": "0/-1", "above_valence_band_eV": 1.44, "below_conduction_band_eV": 1.11}, {"charges": "-1/-2", "above_valence_band_eV": 2.52, "below_conduction_band_eV": 0.03}], "capture_of_a_carrier": {"charge_before": -1, "captures": "hole", "zero_phonon_line_eV": 1.44, "relaxation_energy_eV": 0.26, "mean_phonon_energy_meV": 38, "huang_rhys_factor": 6.9, "classical_barrier_to_nonradiative_capture_eV": 1.36, "emission_peak_if_radiative_eV": 1.18, "emission_width_at_300_K_eV": 0.29}}}}, "agreement": "The functionals r²SCAN, HSE06 and DD-RSH-CAM agree that this defect can turn positive (a donor level) or negative (an acceptor level), but not on its charges: in r²SCAN it is stable at a charge of +2, +1, 0 and −1; in HSE06 and DD-RSH-CAM at +2, +1, 0, −1 and −2. A level counts here however deep it is, and needn't dope the crystal. Of the levels that can be compared, (0/−1) differs most: r²SCAN, HSE06 and DD-RSH-CAM put it 62%, 58% and 56% of the way up their gaps, and differ by 6% of the gap. These results aren't independent: the hybrids start from r²SCAN's structures and spins, or from each other's, and try no other charge, and r²SCAN takes HSE06's band edges.", "formation_energy_from_the_elements_in_mid_gap": {"about": "The guest comes from its element at 0 K, and any atom that it replaces returns to its own, so no compound limits their chemical potentials. The Fermi level is in the middle of HSE06's gap, and each method has its own lowest charge there. The elements have r²SCAN's structures and magnetic orders in each method, but for weak moments and moves worth under 0.05 eV, and any change that r²SCAN found in a larger supercell is added in each. Unless it's noted otherwise, the r²SCAN and rev-vdW-DF2 values are VASP's, shifted by our DFT code's difference from it on single points in r²SCAN. The HSE06 value comes from the same code and supercells as its levels, with no dispersion forces. The rev-vdW-DF2 value comes from single points in VASP on r²SCAN's structures and spins, at each charge within 0.5 eV of the lowest in r²SCAN. HSE06's and rev-vdW-DF2's formation energies haven't been checked against measurements. HSE06's value rests on elemental Ir, and a hybrid is poorly suited to a metal with partly filled d bands.", "r²SCAN": {"program": "VASP, shifted towards our DFT code", "charge": 0, "energy_eV": 2.04}, "HSE06": {"program": "our DFT code", "charge": 0, "energy_eV": 1.89, "by_charge_with_fermi_level_at_valence_band_top_eV": {"+2": 0.62, "+1": 0.94, "0": 1.89, "−1": 3.28, "−2": 5.67}}, "rev-vdW-DF2": {"program": "VASP, shifted towards our DFT code", "charge": 0, "energy_eV": 1.9}, "agreement": {"on_the_sign": "they agree", "spread_eV": 0.15, "spread_as_percent_of_the_mean_size": 8}}, "explaining_quantities": {"about": "These are for the first supercell, and the charges that came out stable, except those whose energy is only an estimate. Each functional relaxes from the last one's structure, and stops once it's predicted to gain under 8 meV more (16 in r²SCAN, after its first step), so distances may be a few hundredths of an Å off its own minimum, or still the last one's. One k-point can split bonds that should be equal, by as much as 6% for a soft centre in a narrow gap, and so a splitting of that size doesn't show a real distortion. A guest's move off its site may be false too. Orbitals are Kohn–Sham ones at the supercell's one k-point, which misses the band edges, and count from that functional's own valence-band top with no correction for the cell's charge, so they aren't transition levels. The nearest atoms needn't all be bonded.", "host_band_edges_on_r²SCAN's_structure_with_the_mean_potentials_aligned": {"r²SCAN": {"valence_band_top_eV": 0.0, "conduction_band_bottom_eV": 2.06}, "HSE06": {"valence_band_top_eV": -0.28, "conduction_band_bottom_eV": 2.12}}, "host_static_permittivity_in_r²SCAN_principal_values": [10.2, 10.2, 10.2], "r²SCAN": {"moments_and_shares": "within VASP's atomic spheres", "nearest_atoms_of_the_replaced_atom_Å": {"P": [2.52, 2.52, 2.52, 2.52]}, "by_charge": {"+2": {"nearest_atoms_Å": {"P": [2.29, 2.3, 2.3, 2.31]}, "guest_off_its_site_Å": 0.02, "largest_move_of_a_host_atom_Å": 0.23, "the_cell's_moment_μB": 0, "highest_filled_orbital": {"eV": -0.46, "percent_on_the_guest": 8}, "lowest_empty_orbital": {"eV": 0.63, "percent_on_the_guest": 52}}, "+1": {"nearest_atoms_Å": {"P": [2.31, 2.31, 2.32, 2.32]}, "guest_off_its_site_Å": 0.07, "largest_move_of_a_host_atom_Å": 0.26, "the_cell's_moment_μB": 1, "moment_on_the_guest_μB": 0.37, "highest_filled_orbital": {"eV": 0.42, "percent_on_the_guest": 50}, "lowest_empty_orbital": {"eV": 0.96, "percent_on_the_guest": 57}}, "0": {"is_settled": false, "nearest_atoms_Å": {"P": [2.33, 2.33, 2.33, 2.33]}, "guest_off_its_site_Å": 0.01, "largest_move_of_a_host_atom_Å": 0.22, "the_cell's_moment_μB": 2, "moment_on_the_guest_μB": 0.8, "highest_filled_orbital": {"eV": 0.76, "percent_on_the_guest": 53}, "lowest_empty_orbital": {"eV": 1.23, "percent_on_the_guest": 55}}, "-1": {"is_settled": false, "nearest_atoms_Å": {"P": [2.35, 2.35, 2.35, 2.35]}, "guest_off_its_site_Å": 0.0, "largest_move_of_a_host_atom_Å": 0.18, "the_cell's_moment_μB": 3, "moment_on_the_guest_μB": 1.23, "highest_filled_orbital": {"eV": 1.03, "percent_on_the_guest": 55}, "lowest_empty_orbital": {"eV": 1.76, "percent_on_the_guest": 63}}}}, "HSE06": {"moments_and_shares": "Hirshfeld's and Voronoi's, in our DFT code", "nearest_atoms_of_the_replaced_atom_Å": {"P": [2.52, 2.52, 2.52, 2.52]}, "by_charge": {"+2": {"nearest_atoms_Å": {"P": [2.27, 2.27, 2.28, 2.28]}, "guest_off_its_site_Å": 0.02, "largest_move_of_a_host_atom_Å": 0.26, "the_cell's_moment_μB": 0, "highest_filled_orbital": {"eV": -0.5, "percent_on_the_guest": 2}, "lowest_empty_orbital": {"eV": 1.04, "percent_on_the_guest": 29}}, "+1": {"nearest_atoms_Å": {"P": [2.29, 2.29, 2.3, 2.3]}, "guest_off_its_site_Å": 0.07, "largest_move_of_a_host_atom_Å": 0.27, "the_cell's_moment_μB": 1, "moment_on_the_guest_μB": 0.41, "highest_filled_orbital": {"eV": 0.32, "percent_on_the_guest": 26}, "lowest_empty_orbital": {"eV": 1.37, "percent_on_the_guest": 33}}, "0": {"nearest_atoms_Å": {"P": [2.32, 2.32, 2.32, 2.32]}, "guest_off_its_site_Å": 0.01, "largest_move_of_a_host_atom_Å": 0.23, "the_cell's_moment_μB": 2, "moment_on_the_guest_μB": 0.9, "highest_filled_orbital": {"eV": 0.65, "percent_on_the_guest": 29}, "lowest_empty_orbital": {"eV": 1.69, "percent_on_the_guest": 32}}, "-1": {"nearest_atoms_Å": {"P": [2.34, 2.34, 2.34, 2.34]}, "guest_off_its_site_Å": 0.01, "largest_move_of_a_host_atom_Å": 0.18, "the_cell's_moment_μB": 3, "moment_on_the_guest_μB": 1.41, "highest_filled_orbital": {"eV": 0.94, "percent_on_the_guest": 31}, "lowest_empty_orbital": {"eV": 2.24, "percent_on_the_guest": 34}}, "-2": {"nearest_atoms_Å": {"P": [2.32, 2.32, 2.34, 2.34]}, "guest_off_its_site_Å": 0.16, "largest_move_of_a_host_atom_Å": 0.27, "the_cell's_moment_μB": 2, "moment_on_the_guest_μB": 0.95, "highest_filled_orbital": {"eV": 1.48, "percent_on_the_guest": 36}, "lowest_empty_orbital": {"eV": 2.69, "percent_on_the_guest": 30}}}}, "DD-RSH-CAM": {"moments_and_shares": "Hirshfeld's and Voronoi's, in our DFT code", "nearest_atoms_of_the_replaced_atom_Å": {"P": [2.52, 2.52, 2.52, 2.52]}, "by_charge": {"+2": {"nearest_atoms_Å": {"P": [2.27, 2.27, 2.28, 2.28]}, "guest_off_its_site_Å": 0.02, "largest_move_of_a_host_atom_Å": 0.26, "the_cell's_moment_μB": 0, "highest_filled_orbital": {"eV": -0.51, "percent_on_the_guest": 2}, "lowest_empty_orbital": {"eV": 1.26, "percent_on_the_guest": 29}}, "+1": {"nearest_atoms_Å": {"P": [2.28, 2.28, 2.3, 2.3]}, "guest_off_its_site_Å": 0.07, "largest_move_of_a_host_atom_Å": 0.28, "the_cell's_moment_μB": 1, "moment_on_the_guest_μB": 0.42, "highest_filled_orbital": {"eV": 0.27, "percent_on_the_guest": 24}, "lowest_empty_orbital": {"eV": 1.6, "percent_on_the_guest": 32}}, "0": {"nearest_atoms_Å": {"P": [2.31, 2.32, 2.31, 2.32]}, "guest_off_its_site_Å": 0.01, "largest_move_of_a_host_atom_Å": 0.24, "the_cell's_moment_μB": 2, "moment_on_the_guest_μB": 0.95, "highest_filled_orbital": {"eV": 0.59, "percent_on_the_guest": 26}, "lowest_empty_orbital": {"eV": 1.87, "percent_on_the_guest": 30}}, "-1": {"nearest_atoms_Å": {"P": [2.35, 2.35, 2.34, 2.35]}, "guest_off_its_site_Å": 0.0, "largest_move_of_a_host_atom_Å": 0.18, "the_cell's_moment_μB": 3, "moment_on_the_guest_μB": 1.5, "highest_filled_orbital": {"eV": 0.85, "percent_on_the_guest": 28}, "lowest_empty_orbital": {"eV": 2.5, "percent_on_the_guest": 33}}, "-2": {"nearest_atoms_Å": {"P": [2.32, 2.32, 2.34, 2.34]}, "guest_off_its_site_Å": 0.17, "largest_move_of_a_host_atom_Å": 0.28, "the_cell's_moment_μB": 2, "moment_on_the_guest_μB": 1.02, "highest_filled_orbital": {"eV": 1.45, "percent_on_the_guest": 34}, "lowest_empty_orbital": {"eV": 2.94, "percent_on_the_guest": 25}}}}}, "structure": {"host": {"relaxed_in": "r²SCAN", "relaxed_by": "our DFT code", "cell": {"a": 5.579}, "sites": [["In", "1a", 0, 0, 0], ["Al", "3c", 0, 0.5, 0.5], ["P", "4e", 0.261, 0.261, 0.261]], "starting_structure": "an ordered model of a disordered alloy, made by putting other elements into a structure from the Materials Project or the Crystallography Open Database and relaxing it with the learned potential PET-OMat"}, "defect_in_r²SCAN": {"supercell_vectors_Å": [[-5.579, -5.579, 5.579], [-5.579, 5.579, 5.579], [-5.579, 0.0, -11.159]], "the_16_nearest_atoms_from_the_guest_by_charge_Å": {"+2": [["P", 1.33, 1.32, 1.32], ["P", -1.33, 1.32, -1.33], ["P", 1.33, -1.33, -1.33], ["P", -1.34, -1.33, 1.32], ["Al", 0.07, -2.78, 2.77], ["Al", -0.07, -2.78, -2.78], ["Al", 2.78, -2.78, 0.07], ["Al", -2.78, -2.78, -0.07], ["Al", -0.06, 2.78, 2.79], ["Al", 2.8, -0.07, 2.78], ["Al", -2.79, 2.78, 0.06], ["Al", -2.78, 0.06, 2.8], ["Al", 0.06, 2.78, -2.8], ["Al", 2.8, 2.78, -0.07], ["Al", -2.79, -0.07, -2.79], ["Al", 2.78, 0.06, -2.8]], "+1": [["P", 1.33, 1.38, 1.29], ["P", -1.34, 1.38, -1.28], ["P", 1.42, -1.22, -1.37], ["P", -1.42, -1.21, 1.38], ["Al", -0.05, -2.66, -2.74], ["Al", 0.04, -2.66, 2.75], ["Al", -2.8, -2.67, -0.02], ["Al", 2.8, -2.68, 0.04], ["Al", -2.79, 0.03, -2.74], ["Al", 2.79, 0.03, 2.75], ["Al", 0.03, 2.82, -2.75], ["Al", -0.04, 2.82, 2.76], ["Al", 2.78, 2.83, -0.05], ["Al", -2.79, 2.84, 0.06], ["Al", 2.82, 0.12, -2.81], ["Al", -2.82, 0.12, 2.82]], "0, not settled": [["P", -1.38, 1.28, -1.37], ["P", 1.37, 1.28, 1.38], ["P", -1.39, -1.27, 1.38], ["P", 1.38, -1.27, -1.38], ["Al", 0.01, -2.72, 2.75], ["Al", -0.01, -2.72, -2.75], ["Al", 2.76, -2.71, 0.02], ["Al", -2.76, -2.71, -0.01], ["Al", 2.76, 2.72, -0.02], ["Al", 0.01, 2.72, -2.76], ["Al", -2.76, 2.72, 0.02], ["Al", -0.01, 2.72, 2.76], ["Al", 2.8, -0.02, 2.8], ["Al", -2.8, -0.02, -2.8], ["Al", 2.81, 0.02, -2.81], ["Al", -2.81, 0.02, 2.81]], "-1, not settled": [["P", 1.35, 1.36, 1.35], ["P", -1.35, 1.36, -1.35], ["P", 1.36, -1.35, -1.36], ["P", -1.36, -1.35, 1.36], ["Al", -2.75, 0.02, -2.75], ["Al", 2.75, 0.02, 2.75], ["Al", 0.01, -2.75, -2.75], ["Al", -0.02, -2.75, 2.75], ["Al", -2.75, -2.75, 0.02], ["Al", 0.0, 2.75, -2.75], ["Al", 2.75, -2.75, -0.01], ["Al", 0.0, 2.75, 2.75], ["Al", -2.75, 2.76, 0.0], ["Al", 2.75, 2.76, 0.0], ["Al", -2.75, 0.0, 2.76], ["Al", 2.75, 0.0, -2.76]]}}}, "notes": {"on all the methods": ["Charges from +2 to −4 were calculated, in a supercell of 48 atoms whose images lie 9.7 Å apart. There, at one mean-value k-point, away from Γ, VASP relaxed 47 defect structures with PBEsol, and then, with r²SCAN, the best at each charge that the defect held. A relaxation stops, often at its first step in the second functional, once it is predicted to gain under 4 meV more in the first or 8 meV in the second (16 after its first step), and that gain is counted. One that runs out of steps may have up to 50 meV left. The size correction (after Kumagai and Oba) uses a static permittivity of 10.2. Of the structures in PBEsol, 20 began from random distortions, at charges of +2, +1, 0, −1 and −2. Where PBEsol left other forms near the best there, the lowest few were relaxed in r²SCAN too. That stage found no clearly lower state that is counted.", "An electron that might trap itself beside it wasn't sought.", "Only the nearest neighbours are listed, so longer bonds may be left out.", "Every value leaves out spin–orbit coupling, which in r²SCAN narrows the host's gap by 0.04 eV (2%). It is strong in the 5d shell of Ir, so any level or spin that involves that shell is less sure.", "The host was relaxed with its symmetry kept. On a coarser k-mesh that both codes took, VASP's gap with the supercell's PAW files differs from our DFT code's in HSE06 by +0.001 eV (+0.1%), and in DD-RSH-CAM by +0.004 eV (+0.1%).", "DD-RSH-CAM's share of exact exchange comes from the electronic permittivity in r²SCAN, and wasn't made self-consistent. Fitted to the screening in the random-phase approximation on r²SCAN's bands, its inverse range is 1.23 Å⁻¹.", "The search can still miss a lower structure. In 91 settled defects of a random sample, twelve further random starting structures at each charge that they held lowered the least energy at some Fermi level by over 0.1 eV in 11, in r²SCAN's first supercell. The median of those falls was 0.4 eV (17% of the gap), and the largest 1.9 eV. Counting unstable charges too, 27 of 424 states fell by over 0.1 eV. This record's values include no such further random structures.", "To scale any error here, 0.1 eV is 4.2% of this crystal's gap in HSE06. The tests and other runs of ours that the methods' notes cite mostly used earlier builds of the programs."], "on r²SCAN": ["Aligned by the mean electrostatic potential, HSE06's valence-band top lies 0.28 eV below r²SCAN's, and its conduction-band bottom 0.06 eV above r²SCAN's, whose gap is 2.06 eV with the supercell's settings. Unless it is said below, a deep level stays put while those edges move, so its depth changes by that edge's shift.", "With r²SCAN, VASP also relaxed the states that are stable or nearly so in a larger supercell, of 96 atoms whose images lie 13.7 Å apart, and corrected them likewise. That changed their energies by −0.16 eV at +2, −0.09 eV at +1, −0.03 eV at 0, −0.09 eV at −1 and −0.04 eV at −2. The results include those changes, while the structures and the relaxation that follows a capture are the first cell's. Any other charge takes the change of the nearest one that was repeated. Counting from the valence-band top, the first cell alone gave (+2/+1) at 0.37 eV; (+1/0) at 1.00 eV; (0/−1) at 1.54 eV; (−1/−2) at 2.38 eV.", "At a charge of 0, with two unpaired electrons and 68% of the atoms' spin on one Ir, it has 4 P at 2.33 Å, where In had 4 P at 2.52 Å. At a charge of −1, with three unpaired electrons and 70% of the atoms' spin on one Ir, it has 4 P at 2.35 Å, where In had 4 P at 2.52 Å. At a charge of +1, with one unpaired electron and 63% of the atoms' spin on one Ir, it has 4 P at 2.32 Å, where In had 4 P at 2.52 Å. At a charge of +2, it has 4 P at 2.30 Å, where In had 4 P at 2.52 Å.", "These energies put the crystal 12 meV per atom above its competing phases of other formulas, which is within the functional's error, so it is taken as level with them, which narrows the chemical potentials' range or fixes them.", "At a charge of +1 the defect can capture an electron from the conduction-band bottom, which frees 1.34 eV. The atoms then move, by 1.8 amu^½ Å in mass-weighted distance, and give 0.22 eV to phonons, so the emission peaks at 1.12 eV. Of that relaxation, 0.05 eV is the correction for the cell's size, mostly for the ions' polarisation beyond it. The motion and its forces are only those within the cell. By the forces that set off that motion, the phonons' mean energy is 38 meV, and so the Huang–Rhys factor is 5.8. That makes the band 0.21 eV wide at half its height in the cold, and 0.27 eV at 300 K. The two states' parabolas cross 1.4 eV up, which is the classical barrier to capture without light. Any error in HSE06's gap passes into these energies. Stiff modes rule the phonons' mean energy, so the Huang–Rhys factor is a lower bound. This isn't the light of a transition within Ir's own d or f shells, which wasn't calculated. In our tests of an earlier version of this method in GaN, emission peaks were 0.15 to 0.9 eV too low, or 4 to 26% of its gap.", "Where Ir has a partly filled d or f shell, its levels are less sure, since r²SCAN misplaces such a shell. The spin isn't settled, since in the first supercell, with no unpaired electrons the charge of 0 lies only about 0.04 eV higher than with two; and with one unpaired electron the charge of −1 lies only about 0.12 eV higher than with three.", "With the Fermi level at the valence-band top, the formation energy is 13.50 eV at a charge of −4. By these runs that charge is never stable, and in a larger cell the defect may not keep it.", "The size correction reaches 1.9 eV in the first supercell, so the energy at a charge of −3 is less sure. HSE06 often makes so wide a gap too narrow, by a few tenths of an eV or, in the widest, by over 2 eV, so levels may lie further from one edge or both than is given, and one just inside the true gap may be missed. The edges' error also passes into the formation energies of charged states, and of those with a shallow or localised carrier.", "The chemical potentials rest on energies at 0 K in r²SCAN, by our DFT code, of the elements, the host and any competing phases, each relaxed within its symmetry and searched for lower magnetic states in small cells. Those phases were picked from lists of known and predicted crystals by earlier calculations and learned potentials' estimates, so one may have been missed. Unmeasured cells that seem to be only the host with a little of the guest weren't counted."], "on HSE06": ["Our DFT code then relaxed the perfect cell and ten of the defect's structures in HSE06, on the same lattice. The perfect cell's atoms moved by up to 0.01 Å, which gained 0.00 eV, and the defect's structures were given the same moves beforehand. The valence-band top and the gap of 2.40 eV are HSE06's by our DFT code for the crystal's own cell, whose atoms were relaxed likewise, but on a k-mesh and with its symmetry kept. That hardly changed the gap.", "At each structure's end our DFT code searched for a lower electronic state, with the net spin free. The atoms were held in that search, so it can miss a state that is lower only once they have moved. For the states that count it found none more than 0.03 eV lower.", "With r²SCAN, VASP also relaxed the states that are stable or nearly so in a larger supercell, of 96 atoms whose images lie 13.7 Å apart, and corrected them likewise. That changed their energies by −0.16 eV at +2, −0.09 eV at +1, −0.03 eV at 0, −0.09 eV at −1 and −0.04 eV at −2. HSE06 wasn't run in that cell, and its energies at those charges are given the same changes. Any other charge takes the change of the nearest one that was repeated.", "As the Fermi level rises through the gap, the defect's charge goes from +2 to +1, then 0, then −1, then −2. (+2/+1) lies 0.31 eV above the valence-band top and 2.09 eV below the conduction-band bottom. (+1/0) lies 0.95 eV above the valence-band top and 1.45 eV below the conduction-band bottom. (0/−1) lies 1.40 eV above the valence-band top and 1.01 eV below the conduction-band bottom. (−1/−2) lies 2.39 eV above the valence-band top and 0.01 eV below the conduction-band bottom.", "Counting from the valence-band top, the study from r²SCAN's energies, in the same gap, has (+2/+1) at 0.44 eV; (+1/0) at 1.06 eV; (0/−1) at 1.48 eV.", "At a charge of 0, with two unpaired electrons and 45% of the atoms' spin on one Ir, it has 4 P at 2.32 Å, where In had 4 P at 2.52 Å. At a charge of +1, with one unpaired electron and 41% of the atoms' spin on one Ir, it has 4 P at 2.30 Å, where In had 4 P at 2.52 Å. At a charge of −1, with three unpaired electrons and 47% of the atoms' spin on one Ir, it has 4 P at 2.34 Å, where In had 4 P at 2.52 Å. At a charge of +2, it has 4 P at 2.28 Å, where In had 4 P at 2.52 Å. At a charge of −2, with two unpaired electrons and 48% of the atoms' spin on one Ir, it has 4 P at 2.33 Å, where In had 4 P at 2.52 Å.", "The defect's own relaxation in HSE06 gained 0.01 eV at +2, 0.01 eV at +1, 0.01 eV at 0, 0.00 eV at −1, 0.01 eV at −2, 0.01 eV at −3 and 0.01 eV at −4.", "At a charge of −1 the defect can capture a hole from the valence-band top, which frees 1.40 eV. The atoms then move, by 1.9 amu^½ Å in mass-weighted distance, and give 0.24 eV to phonons, so the emission peaks at 1.15 eV. Of that relaxation, 0.05 eV is the correction for the cell's size, mostly for the ions' polarisation beyond it. The motion and its forces are only those within the cell. By the forces that set off that motion, the phonons' mean energy is 37 meV, and so the Huang–Rhys factor is 6.5. That makes the band 0.22 eV wide at half its height in the cold, and 0.29 eV at 300 K. The two states' parabolas cross 1.4 eV up, which is the classical barrier to capture without light. Any error in HSE06's gap passes into these energies. Stiff modes rule the phonons' mean energy, so the Huang–Rhys factor is a lower bound. This isn't the light of a transition within Ir's own d or f shells, which wasn't calculated. This hybrid's light, as it's calculated here, wasn't checked against measurement.", "Where Ir has a partly filled d or f shell, its levels are less sure, since its starting structures and spins come from semilocal functionals, and a hybrid too can misplace such a shell. That near the conduction-band bottom, and at so high a charge, (−1/−2) may not lie in the gap at all, given the error of the correction for the cell's size.", "HSE06 often makes so wide a gap too narrow, by a few tenths of an eV or, in the widest, by over 2 eV, so levels may lie further from one edge or both than is given, and one just inside the true gap may be missed."], "on DD-RSH-CAM": ["Our DFT code then relaxed the perfect cell and ten of the defect's structures in DD-RSH-CAM, on the same lattice. The perfect cell's atoms hardly moved. The valence-band top and the gap of 2.55 eV are DD-RSH-CAM's by our DFT code for the crystal's own cell, whose atoms were relaxed likewise, but on a k-mesh and with its symmetry kept. That hardly changed the gap. DD-RSH-CAM's share of exact exchange falls from 100% at short range to 13% at long range, which is the inverse of the crystal's electronic permittivity, and is half way between at 0.4 Å.", "At each structure's end our DFT code searched for a lower electronic state, with the net spin free. The atoms were held in that search, so it can miss a state that is lower only once they have moved. For the states that count it found none more than 0.03 eV lower.", "With r²SCAN, VASP also relaxed the states that are stable or nearly so in a larger supercell, of 96 atoms whose images lie 13.7 Å apart, and corrected them likewise. That changed their energies by −0.16 eV at +2, −0.09 eV at +1, −0.03 eV at 0, −0.09 eV at −1 and −0.04 eV at −2. DD-RSH-CAM wasn't run in that cell, and its energies at those charges are given the same changes. Any other charge takes the change of the nearest one that was repeated.", "As the Fermi level rises through the gap, the defect's charge goes from +2 to +1, then 0, then −1, then −2. (+2/+1) lies 0.41 eV above the valence-band top and 2.14 eV below the conduction-band bottom. (+1/0) lies 1.03 eV above the valence-band top and 1.52 eV below the conduction-band bottom. (0/−1) lies 1.44 eV above the valence-band top and 1.11 eV below the conduction-band bottom. (−1/−2) lies 2.52 eV above the valence-band top and 0.03 eV below the conduction-band bottom.", "Counting from the valence-band top, the study from r²SCAN's energies, in HSE06's gap of 2.4 eV, has (+2/+1) at 0.44 eV; (+1/0) at 1.06 eV; (0/−1) at 1.48 eV. That puts (+2/+1) 1.96 eV, (+1/0) 1.34 eV and (0/−1) 0.92 eV below HSE06's conduction-band bottom.", "At a charge of 0, with two unpaired electrons and 48% of the atoms' spin on one Ir, it has 4 P at 2.32 Å, where In had 4 P at 2.52 Å. At a charge of +1, with one unpaired electron and 42% of the atoms' spin on one Ir, it has 4 P at 2.29 Å, where In had 4 P at 2.52 Å. At a charge of −1, with three unpaired electrons and 50% of the atoms' spin on one Ir, it has 4 P at 2.35 Å, where In had 4 P at 2.52 Å. At a charge of +2, it has 4 P at 2.28 Å, where In had 4 P at 2.52 Å. At a charge of −2, with two unpaired electrons and 51% of the atoms' spin on one Ir, it has 4 P at 2.32 to 2.34 Å, where In had 4 P at 2.52 Å.", "The defect's own relaxation in DD-RSH-CAM gained 0.02 eV at +2, 0.02 eV at +1, 0.01 eV at 0, 0.00 eV at −1, 0.01 eV at −2, 0.01 eV at −3 and 0.02 eV at −4.", "At a charge of −1 the defect can capture a hole from the valence-band top, which frees 1.44 eV. The atoms then move, by 2.0 amu^½ Å in mass-weighted distance, and give 0.26 eV to phonons, so the emission peaks at 1.18 eV. Of that relaxation, 0.05 eV is the correction for the cell's size, mostly for the ions' polarisation beyond it. The motion and its forces are only those within the cell. By the forces that set off that motion, the phonons' mean energy is 38 meV, and so the Huang–Rhys factor is 6.9. That makes the band 0.23 eV wide at half its height in the cold, and 0.29 eV at 300 K. The two states' parabolas cross 1.4 eV up, which is the classical barrier to capture without light. Any error in DD-RSH-CAM's gap passes into these energies. Stiff modes rule the phonons' mean energy, so the Huang–Rhys factor is a lower bound. This isn't the light of a transition within Ir's own d or f shells, which wasn't calculated. This hybrid's light, as it's calculated here, wasn't checked against measurement.", "Where Ir has a partly filled d or f shell, its levels are less sure, since its starting structures and spins come from semilocal functionals, and a hybrid too can misplace such a shell. That near the conduction-band bottom, and at so high a charge, (−1/−2) may not lie in the gap at all, given the error of the correction for the cell's size."]}, "run_times": ["HSE06 single point, with a search for lower states, in our DFT code, 2 runs (48 atoms): 66 to 503 s each on 8 vCPUs (AMD EPYC, Intel Xeon).", "HSE06 relaxation, with a search for lower states, in our DFT code, 11 runs (48 atoms): 46 to 508 s each on 8 vCPUs (AMD EPYC, Intel Xeon).", "HSE06 band edges of the host in our DFT code (8 atoms): 6 s on 16 vCPUs (AMD EPYC).", "HSE06 relaxation of the host's own cell in our DFT code (8 atoms): 13 s on 8 vCPUs (AMD EPYC).", "HSE06 band edges of the host in our DFT code (8 atoms): 20 s on 8 vCPUs (Intel Xeon).", "DD-RSH-CAM single point, with a search for lower states, in our DFT code, 2 runs (48 atoms): 91 to 537 s each on 8 vCPUs (AMD EPYC).", "DD-RSH-CAM relaxation, with a search for lower states, in our DFT code, 11 runs (48 atoms): 46 to 781 s each on 8 vCPUs (AMD EPYC, Intel Xeon).", "DD-RSH-CAM band edges of the host in our DFT code (8 atoms): 7 s on 16 vCPUs (AMD EPYC).", "DD-RSH-CAM relaxation of the host's own cell in our DFT code (8 atoms): 36 s on 8 vCPUs (Intel Xeon).", "DD-RSH-CAM band edges of the host in our DFT code (8 atoms): 10 s on 8 vCPUs (AMD EPYC).", "HSE06 single point of a reference in our DFT code, 2 runs (1 atoms): 15 to 16 s each on 8 vCPUs (AMD EPYC).", "r²SCAN single point, with a search for lower states, in our DFT code, 5 runs (48 atoms): 36 to 154 s each on 8 vCPUs (AMD EPYC, Intel Xeon).", "r²SCAN single point of a reference in our DFT code, 2 runs (1 atoms): 4 to 5 s each on 8 vCPUs (AMD EPYC).", "G₀W₀ of the host in our DFT code (8 atoms): 10 s on 16 vCPUs (AMD EPYC).", "G₀W₀ of a doped supercell in our DFT code (48 atoms): 88 s on 16 vCPUs (Intel Xeon)."]}